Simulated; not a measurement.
{"formula": "Sc2CrMn3", "space_group": "P6_3/mmc", "property": "altermagnetism and spin splitting", "method": {"name": "r²SCAN", "program": "dft", "known_error": "Its classing of a given order agreed with a second analysis for all 137 antiferromagnets in our tests, so it is as sure as the calculated order and structure."}, "notes": ["The remaining notes are on the crystal's structure and ground state.", "r²SCAN puts the magnetic metals Cr, Fe and Co too low in energy beside many of their compounds, so one that has been made can seem unstable, most of all where that element is among its competing phases.", "r²SCAN can give a metal moments that are too large, or that the real one lacks, and can choose the wrong order.", "r²SCAN's large moments on Mn made several metals' volumes over 5% too large in our tests."], "caution": "The crystal's structure or ground state is in some doubt; see the notes after the results.", "values": {"is_altermagnet": false, "largest_spin_moment_within_a_sphere_μB": 3.51, "best_other_order_less_best_altermagnet_meV_per_magnetic_atom": -246}, "structure": {"cell": {"a": 5.285, "c": 8.587}, "sites": [["Sc", "4f", "1/3", "2/3", 0.0703], ["Cr", "2a", 0, 0, 0], ["Mn", "6h", 0.83, 0.66, 0.25]], "relaxed_in": "r²SCAN", "starting_structure": "a calculated one from the Alexandria database"}, "ground_state": {"method": "r²SCAN", "program": "dft", "energy_above_hull_meV_per_atom": 7, "magnetic_order": "antiferromagnetic"}, "notes_on_the_results": {"notes": ["In the calculated order, spins are opposed in 2/3 of the Mn–Mn pairs at 2.59 Å and in all of the Cr–Mn pairs at 2.65 Å. The real crystal's pattern can be another.", "It isn't an altermagnet, since a translation takes one spin's atoms to the other's, which makes the two spins' bands the same at every k-point. Of the orders that were searched, the best altermagnet lies 246 meV per Cr or Mn atom higher. That compares the best order of each sort on the structure and k-points of the search's rougher runs, and so leaves out what each gains by relaxing.", "The remaining notes are on the crystal's structure and ground state.", "A non-collinear magnetic order, of which none was calculated, is likely to be lower.", "In its magnetic order, a distortion strains the crystal by up to 0.6% and shifts atoms by up to 0.09 Å, which is averaged out in the structure that is given."]}}